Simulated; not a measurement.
{"formula": "Ba5Nb2O10", "space_group": "Cmc2_1", "property": "Pockels effect", "method": {"name": "r²SCAN perturbation theory for χ⁽²⁾, the Raman tensors, the Born charges and the vibrations at Γ, in a clamped cell at 0 K and at low optical frequency", "program": "The DFT code, with our own scripts for combining those by Veithen, Gonze and Ghosez's formula", "known_error": "In our tests of χ⁽²⁾, from which the electrons' part follows, on 17 crystals with gaps over 1.5 eV in r²SCAN, a main entry was typically 15% from the one measured with infrared light and at worst 3 times it, in NaNO₂, and small entries were far rougher."}, "notes": ["The electrons' response keeps r²SCAN's own gap, which is about 3.2 eV on its k-mesh, though a mesh can miss the band edges. The electrons' part of r doesn't rest on the vibrations, and is given for its own best directions.", "The remaining notes are on the crystal's structure and ground state.", "In a wide-gap oxide of Ti, V, Nb, Ta, Mo or W, the gap in r²SCAN is typically 0 to 15% below the measured edge of absorption, by our tests."], "caution": "Some of these results are doubtful; see the notes after them.", "structure": {"cell": {"a": 6.045, "b": 10.602, "c": 18.196}, "sites": [["Ba", "4a", 0, -0.0048, 0], ["Ba", "4a", 0, 0.0039, 0.2698], ["Ba", "4a", 0, 0.3111, 0.6572], ["Ba", "4a", 0, 0.3244, 0.8837], ["Ba", "4a", 0, 0.3476, 0.1123], ["Nb", "4a", 0, 0.3408, 0.4664], ["Nb", "4a", 0, 0.3357, 0.3053], ["O", "4a", 0, 0.071, 0.6358], ["O", "4a", 0, 0.1931, 0.397], ["O", "4a", 0, 0.477, 0.2432], ["O", "4a", 0, 0.5127, 0.503], ["O", "8b", 0.2218, 0.4071, 0.3807], ["O", "8b", 0.2289, 0.2373, 0.2602], ["O", "8b", 0.2398, 0.2848, 0.5247]], "relaxed_in": "r²SCAN", "starting_structure": "a calculated one from the Materials Project"}, "values": {"largest_r_pm_per_V": null, "largest_n3r_pm_per_V": null, "largest_n3r_over_the_permittivity_along_the_field_pm_per_V": null, "largest_electrons_part_pm_per_V": 0.47, "refractive_indices_for_light_polarised": {"along a": 1.988, "along b": 2.007, "along c": 2.05}}, "ground_state": {"method": "r²SCAN", "program": "dft", "energy_above_hull_meV_per_atom": 17, "magnetic_order": "none"}, "notes_on_the_results": {"notes": ["No r is given. A vibration at Γ is imaginary, at 77i cm⁻¹, so in r²SCAN the crystal would distort, unless zero-point motion or heat holds it. The ions' response is given only at a minimum. That vibration's kinetic energy is 61% O and 38% Ba. Moving the atoms along the vibration at 77i cm⁻¹ would lower the space group to P2_1."]}, "run_times": {"this_property": ["r²SCAN DFPT Raman tensors and χ⁽²⁾ with their ground state (34 atoms, 9 k-points, 32-point k-mesh for the density and further k-points of its own for the field's response): 13 s on one H100 GPU.", "r²SCAN DFPT Γ-point phonons, permittivity and Born charges with their ground state (34 atoms, 24 k-points, further k-points of its own for the field's response): 42 min on 4 vCPUs (AMD EPYC 7R13).", "Together these used 2.8 vCPU-hours and 13 s of an H100."]}}